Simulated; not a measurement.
{"formula": "Ba6SrIr", "space_group": "C2/c", "property": "magnetic ground state among collinear orders", "method": {"name": "r²SCAN", "program": "dft", "known_error": "On metals with no moment on V to Ni or in an f shell in our tests, it told rightly whether a magnet has a net moment or is an antiferromagnet in 4 of 7, gave moments to 7 of 18 that have no magnetic order, and made weak magnets' moments several times too large. Its competing phases and elements may have used any of our builds. Put on one zero, their energies agreed within 0.13 meV per atom in nine of ten, but about one magnetic run in fifty ended in another state."}, "notes": ["The moments are spins alone, and a site's is that within a sphere whose radius is about 0.4 of its atom's shortest bond.", "The values with spin–orbit coupling rest on a further run, with no atom moved and the spins started along c. All the others leave it out.", "r²SCAN can give a metal moments that are too large, or that the real one lacks, and can choose the wrong order."], "caution": "Some of these results are doubtful; see the notes after them.", "structure": {"cell": {"a": 15.558, "b": 7.872, "c": 15.459, "beta": 101.79}, "sites": [["Ba", "8f", 0.0807, 0.0967, 0.8956], ["Ba", "8f", 0.1474, 0.4371, 0.534], ["Ba", "8f", 0.2162, 0.0891, 0.1684], ["Sr", "4e", 0, 0.4076, 0.25], ["Ir", "4c", 0.25, 0.25, 0]], "relaxed_in": "r²SCAN", "starting_structure": "a calculated one from the Alexandria database"}, "values": {"magnetic_order": "ferromagnetic", "kind_of_order_is_decided_in_this_method": false, "net_moment_μB_per_formula_unit": 0.85, "magnetisation_T": 0.021, "site_moments_μB": {"Ir": 0.07}, "spin_polarisation_at_fermi_level_percent": -11, "with_spin_orbit": {"net_spin_moment_μB_per_formula_unit": 0.8}, "without_it_on_the_same_k_points": {"net_spin_moment_μB_per_formula_unit": 0.81}}, "ground_state": {"method": "r²SCAN", "program": "dft", "energy_above_hull_meV_per_atom": 0}, "notes_on_the_results": {"notes": ["By their coarse meshes of k-points, the list's energies can be several meV off.", "The polarisation is averaged over about 0.1 eV, and is negative since it favours the minority spin.", "The magnetic order is undecided, since a rougher run with opposed spins, which are slight within the atomic spheres, ended near or below parallel spins and wasn't followed up. The values are for the lowest of the other states.", "No state is clearly lower than this one, of those found from seven collinear starts. The list's distances and energies, per Ir, are from rougher runs with fewer k-points, on the structure relaxed from parallel spins. With the two compared states relaxed and with the full k-points, the best other state lies 134 meV per Ir higher. Most of the moment lies outside the spheres of the atoms that count as magnetic, so these energies aren't couplings between those atoms' spins. One rougher run, whose opposed spins are slight within the atomic spheres, ended 1.9 meV per Ir above parallel spins, and isn't counted among the other states. So parallel spins may lead by less or not at all."]}}